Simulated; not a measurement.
{"fragment": "HI", "formula": "HI", "face": "NbSi₂(10-12)", "about": "Part of a network of reactions for the thermal atomic layer deposition of NbSi2 on itself. The slab was cut from the crystal at rev-vdW-DF2's lattice (a = 4.810, c = 6.607 Å), and is 7.6 Å thick, with its lowest 52% of atoms held and Si outermost. In rev-vdW-DF2 it had the lowest surface energy, by only 1 to 3%, of 24 endings of 6 low-index faces that aren't polar, each in its smallest cell, at chemical potentials midway between those of the film's equilibria with its two neighbouring solids. In rev-vdW-DF2's tests of this slab with Cl, CO and an adatom, a finer k-mesh than the energies' moved an energy of adsorption by up to 0.006 eV (0.5%), a wider cell (where the site was the same) by 0.01 eV (1.0%), and more held layers by 0.03 eV (2.5%), where the percentages are of those energies' mean size.", "method": "Plane-wave PAW DFT. rev-vdW-DF2 made the structures and vibrations, from starts that learned potentials proposed, and r²SCAN+rVV10, optB88-vdW and RPBE are single points on those structures. optB88-vdW is close kin to rev-vdW-DF2, so their agreement shows little, and RPBE has no dispersion, so it binds large fragments too weakly. A star marks what is adsorbed. Each fragment is alone in its cell on a clean face, where a film that grows is crowded and rough. Energies are electronic, with no zero-point energy unless they say so. The slab is Nb27Si60, with its lowest 45 atoms held, in a cell of 1.53 nm² by 25 Å, with a dipole correction. Its k-mesh is 2×2 shifted for structures and 3×3 shifted for energies, which are extrapolated from a Gaussian smearing of 0.2 eV. Each energy had a search for lower electronic states. rev-vdW-DF2's also tested for a magnet, and the other methods have spin only where it found one. Free molecules and solids were relaxed in rev-vdW-DF2 too, in cells and meshes of their own, and each method has one cutoff for them and the slab. Atoms count as bonded within 1.22 times the sum of their covalent radii plus 0.1 Å, and hollows of different stacking aren't told apart. Wavenumbers are with the slab held still, so by the reduced mass the stretch of a bond to one of its atoms is too low, by up to about half where that atom is much the lighter.", "search": "The learned potential PET-MAD relaxed 32 starts, which were made by docking it at random sites. It then tried 16 changes to the lowest. Another learned potential relaxed 48 more starts. DFT relaxed 5 of the proposed structures.", "known_errors": ["Against 9 binding energies of H, O and small molecules on Ru, Rh and Ir, derived from measurements, the mean absolute error was 0.33 eV (29% of the mean size) in rev-vdW-DF2, 0.49 (43%) in r²SCAN+rVV10, 0.33 (29%) in optB88-vdW and 0.29 (25%) in RPBE. In rev-vdW-DF2, all of them were too strong. RPBE's error is mostly that of NH₃ and two alkanes, which it binds too weakly or not at all. In rev-vdW-DF2, 7 differences between them of over 0.2 eV (0.61 on average) were 25% off, and 100% had the right sign. So rev-vdW-DF2 missed our pass mark (0.2 eV and 25%, with differences under 50% off and 85% right in sign). Trends between faces are barely tested. No measured case had a halogen, a precursor or a large ligand, or was on Mo or a compound.", "A random 75 early fragments were searched again, about three times as hard and from another seed. In rev-vdW-DF2 that found a state over 0.1 eV lower (3% of a mean formation energy) in 6 of them, by at most 0.8 eV. The larger ones among them had had about 50 to 65 starts on PET-MAD, where later ones have 112."], "first_starts_that_became_something_else_on_PET-MAD": {"H* + I*": 18}, "adsorption_energy_eV": {"reaction": "HI(g) → HI*", "rev-vdW-DF2": -0.38, "r²SCAN+rVV10": -0.39, "optB88-vdW": -0.38, "RPBE": 0.09, "range": "0.48 eV, 155% of their mean size (0.01 eV without RPBE)", "signs": "differ, but only by RPBE's"}, "desorption": {"about": "Whole, by detailed balance with an ideal gas, assuming that every collision sticks with no barrier, on 15 sites a nm². It may react sooner. The adsorbate's atoms vibrate harmonically on a rigid slab, with imaginary modes and those under 50 cm⁻¹ raised to that, which understates the entropy of what is loosely bound.", "°C": [200, 300, 400], "rev-vdW-DF2_zero_point_change_on_adsorbing_eV": 0.03, "free_energy_of_adsorption_at_10_Pa_eV": {"rev-vdW-DF2": [0.7, 0.92, 1.13], "r²SCAN+rVV10": [0.69, 0.9, 1.12], "optB88-vdW": [0.7, 0.92, 1.13]}, "log10_rate_constant_per_s": {"rev-vdW-DF2": [11.3, 11.9, 12.2], "r²SCAN+rVV10": [11.2, 11.8, 12.1], "optB88-vdW": [11.3, 11.9, 12.2], "range": [0.1, 0.1, 0.1]}, "unbound_at_this_structure_or_too_weakly_bound_for_a_rate_in": ["RPBE"]}, "in_rev-vdW-DF2": {"bonded": "I to 1 Nb", "bonds_to_the_slab_Å": {"I1–Nb(s)": [3.04]}, "own_bonds_Å": {"I1–H2": 1.67}, "bader_charge_e": 0.01, "bader_charges_e": {"I1": 0.08, "H2": -0.07}, "work_function_eV": {"clean": 4.98, "with_it": 4.62}, "d_band_centre_of_the_bonded_atoms_when_clean_eV": 0.64, "largest_move_of_a_slab_atom_Å": 0.13, "wavenumbers_cm-1": "27 40 71 234 429 1942", "poses_and_their_eV_above_it_on_the_structures_mesh": [["I to 1 Nb", 0.0], ["I to 1 Nb", 0.03], ["no bond to the slab", 0.11]], "structure_Å": "I1 0.00 0.00 2.34; H2 -0.88 1.22 3.07; Nb(s) -0.45 -0.04 -0.66"}, "run_times": ["a search for a fragment's poses with the learned potential PET-MAD (89 atoms): 140 s on 16 vCPUs (AMD EPYC).", "relaxations with a learned potential, and not DFT (89 atoms): 4 s on one shared H100.", "rev-vdW-DF2 relaxation of a slab, 6 runs (87 to 89 atoms): 33 to 117 s each on 16 vCPUs (AMD EPYC).", "rev-vdW-DF2 single point on a slab, with a search for lower electronic states, 3 runs (87 to 89 atoms): 16 to 314 s each on 16 vCPUs (AMD EPYC).", "r²SCAN+rVV10 single point on a slab, with a search for lower electronic states, 2 runs (87 to 89 atoms): 89 to 211 s each on 16 vCPUs (AMD EPYC, Intel Xeon).", "optB88-vdW single point on a slab, with a search for lower electronic states, 2 runs (87 to 89 atoms): 48 to 246 s each on 16 vCPUs (AMD EPYC, Intel Xeon).", "RPBE single point on a slab, with a search for lower electronic states, 2 runs (87 to 89 atoms): 24 to 31 s each on 16 vCPUs (AMD EPYC).", "rev-vdW-DF2 force constants of an adsorbate by finite differences in the DFT code (89 atoms): 264 s on 16 vCPUs (AMD EPYC)."]}